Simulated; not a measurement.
{"formula": "EuY2TaO7", "space_group": "Cmcm", "property": "orbital make-up of the electronic states", "method": {"name": "r²SCAN, with Löwdin's projections of the states", "program": "our DFT code", "known_error": "In our tests on 61 crystals, our DFT code and VASP agreed within 0.05 eV on a centre and 1 point on a share nine times in ten, but another choice of orbitals often changes a share by 10 to 60% of itself, and typically moves a centre by 0.1 eV, or by 0.3 for an early metal's d and 0.7 for a metal's p."}, "notes": ["Our DFT code projects the states on free atoms' orbitals, made orthogonal by Löwdin's method, and our own script averages over energy, so counts and shares are approximate.", "A shell's centre is the mean energy of the middle 80% of its filled states, over all its element's atoms, and its marks are the means around their 10% and 90% points. Its count includes its share of the bonds, so a formally empty shell has one too.", "What a shell has below the lowest energy that is counted, as in the 2s bands of N, O and F, is left out, so its count can be short.", "Energies are from the valence-band top, and states are counted down to −12 eV. A shell may have gaps between its marks, so its centre is a mean and needn't be a level. Weight in a distant band can pull a mark far out, and the centre too.", "The shares of the highest filled and the lowest empty state are means over any states that are degenerate with them. Those within 0.3 eV can differ, since a flatter band nearby can outweigh that state.", "The rest of the states lies in shells that aren't named, such as most elements' outer s, or in no orbital, as between the atoms. Most metals' empty p shells aren't projected on, so their neighbours' counts and shares take in part of that weight.", "The d shells of Eu and Y are wide enough to take in part of the neighbours' states, so their weight in the filled states can be too high.", "These states are calculated without spin–orbit coupling, which would split Eu 4f and Ta 5d.", "The remaining notes are on the crystal's structure and ground state.", "r²SCAN puts Eu's filled 4f levels too high, which narrows the gap of a compound of divalent Eu or closes it, and its volume can be 5% too small. It also binds trivalent Eu too weakly, by about 0.6 eV for each Eu atom beyond its usual error, in our test against measurement.", "Beside the open 4f shell of trivalent Ce, Eu or Yb, the gap in r²SCAN usually opens at the 4f levels, and was 4 to 8 times too narrow in our tests on five oxides.", "r²SCAN can choose the wrong magnetic order, or give one to a crystal that really has none."], "caution": "The crystal's structure or ground state is in some doubt; see the notes after the results.", "values": {"filled_shells": {"Eu 5d": {"electrons_per_atom": 1.1, "centre_eV": -2.78, "lower_mark_eV": -4.1, "upper_mark_eV": -1.5}, "Eu 4f": {"electrons_per_atom": 6.2, "centre_eV": -0.95, "lower_mark_eV": -1.8, "upper_mark_eV": -0.4}, "Y 4d": {"electrons_per_atom": 1.1, "centre_eV": -2.99, "lower_mark_eV": -4.6, "upper_mark_eV": -1.5}, "Ta 5d": {"electrons_per_atom": 2.3, "centre_eV": -4.34, "lower_mark_eV": -5.5, "upper_mark_eV": -2.6}, "O 2p": {"electrons_per_atom": 4.9, "centre_eV": -2.51, "lower_mark_eV": -4.6, "upper_mark_eV": -1.1}}, "shares_within_0.3_eV_of_the_valence_band_top_percent": {"Eu 4f": 68, "O 2p": 27, "Y 4d": 2, "Eu 5d": 1, "the rest": 2}, "shares_within_0.3_eV_of_the_conduction_band_bottom_percent": {"Eu 4f": 79, "O 2p": 18, "Y 4d": 1, "the rest": 2}, "shares_of_the_highest_filled_state_percent": {"Eu 4f": 56, "O 2p": 41, "the rest": 2}, "shares_of_the_lowest_empty_state_percent": {"Eu 4f": 82, "O 2p": 16, "the rest": 2}, "other_spins_edge_below_the_valence_band_top_eV": 0.5, "other_spins_edge_above_the_conduction_band_bottom_eV": 3.1, "top_and_bottom_have_opposite_spins": false}, "structure": {"cell": {"a": 7.462, "b": 10.497, "c": 7.512}, "sites": [["Eu", "4a", 0, 0, 0], ["Y", "8g", 0.2331, 0.2669, 0.25], ["Ta", "4b", 0, 0.5, 0], ["O", "4c", 0, 0.1392, 0.25], ["O", "4c", 0, 0.4352, 0.25], ["O", "4c", 0, 0.8672, 0.25], ["O", "16h", 0.1941, 0.3744, 0.5322]], "relaxed_in": "r²SCAN", "starting_structure": "a guess, made by putting other elements into another crystal's structure, and relaxing or resizing it with learned potentials"}, "ground_state": {"method": "r²SCAN", "program": "our DFT code", "energy_above_hull_meV_per_atom": 0, "magnetic_order": "ferromagnetic", "kind_of_order_is_decided_in_this_method": false}, "notes_on_the_results": {"notes": ["The remaining notes are on the crystal's structure and ground state.", "Its Eu has a moment of about 6 μB, which marks it as trivalent, or nearly so. The real trivalent ion has no moment in its ground state, since its orbital moment, which is left out here, cancels its spin. r²SCAN also puts its one empty majority-spin 4f level at or just above the Fermi level, which closes any real gap or makes it far too narrow.", "The magnetic order is undecided, since the lowest states are too close to rank with confidence.", "The gap depends on the order: in r²SCAN and on the same k-points, another state, with opposed spins and no net moment, has a gap that is 0.10 eV wider."]}, "run_times": {"this_property": ["Our DFT code, r²SCAN single point with density of states (22 atoms, 100 k-points, 648-point k-mesh for the density of states, spin-polarised): 64 s on 16 vCPUs (AMD EPYC)."]}}